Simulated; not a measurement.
{"formula": "LaGdCu2O2Te2", "space_group": "P4mm", "property": "Bader charges", "method": {"name": "r²SCAN, with Bader's analysis of the density", "program": "our DFT code", "known_error": "In our tests on over 100 crystals, our DFT code's and VASP's mean charges of an element differed by 0.01 e in the median, and by about 0.3 e at most, in perchlorates, where our DFT code's match a calculation with all the electrons."}, "notes": ["A Bader charge is not an oxidation state: in a salt it's usually smaller, and in an alloy it also counts how the atoms share the space.", "Our own script averages the atoms' charges, and gives any maximum of the density on a bond between two like atoms of a non-metal or metalloid to those atoms.", "The values leave out spin–orbit coupling.", "The remaining notes are on the crystal's structure and ground state.", "The gap in r²SCAN is typically 20 to 30% too narrow, by our tests.", "With spin–orbit coupling a gap in r²SCAN is usually too narrow, so it needn't be nearer the real one than the gap without.", "r²SCAN can choose the wrong magnetic order, or give one to a crystal that really has none."], "values": {"mean_charges_e": {"La": 2.0, "Gd": 2.05, "Cu": 0.23, "O": -1.37, "Te": -0.89}, "mean_basin_volumes_Å3": {"La": 19.6, "Gd": 16.4, "Cu": 14.5, "O": 13.3, "Te": 33.0}}, "structure": {"cell": {"a": 4.099, "c": 9.388}, "sites": [["La", "1a", 0, 0, 0], ["Gd", "1b", 0.5, 0.5, 0.2443], ["Cu", "2c", 0.5, 0, 0.6214], ["O", "2c", 0.5, 0, 0.1308], ["Te", "1a", 0, 0, 0.4431], ["Te", "1b", 0.5, 0.5, 0.7991]], "relaxed_in": "r²SCAN", "starting_structure": "a calculated one from the Open Quantum Materials Database"}, "ground_state": {"method": "r²SCAN", "program": "our DFT code", "energy_above_hull_meV_per_atom": 29, "magnetic_order": "antiferromagnetic"}, "run_times": {"this_property": ["Our DFT code, r²SCAN single point with Bader charges (16 atoms, 128 k-points, spin-polarised): 5.1 min on 4 vCPUs (Intel Xeon)."]}}